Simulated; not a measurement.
{"title": "First ligand exchange, on Si(100)-(2×1), with one OH and one H on each dimer, and every OH on the same side of the row: Ta(NMe₂)₅ binds at O–H and loses NMe₂ as HNMe₂", "sort": "first ligand exchange", "process": "Steps of this sort occur in a precursor's half-cycle of atomic layer deposition. These molecules and this surface are one of many combinations that were calculated for comparison, and need not be a working process.", "equation": "O–H* + Ta(NMe₂)₅ → O–Ta(NMe₂)₄* + HNMe₂", "notation": "A star marks what is bound to the surface. NMe₂ is dimethylamido.", "surface": "Si(100)-(2×1), with one OH and one H on each dimer, and every OH on the same side of the row", "molecules": ["Ta(NMe₂)₅, pentakis(dimethylamido)tantalum (PDMAT)", "HNMe₂, dimethylamine"], "series": [{"series": "on several surfaces: Ta(NMe₂)₅ binds at X–H and loses NMe₂ as HNMe₂", "what_changes": "the surface", "here": "Si(100)-(2×1), with one OH and one H on each dimer, and every OH on the same side of the row"}, {"series": "on Si(100)-(2×1), with one OH and one H on each dimer, and every OH on the same side of the row: Ta(NMe₂)₅ loses one NMe₂ after another, the first as it arrives from the gas", "what_changes": "the number of ligands already lost", "here": 0}], "method": {"slab": "The slab was cut from the bulk crystal, with 7 atomic layers and an H-capped back. The lowest 2 layers and their H are held. The best arrangements from annealing with the learned potential PET-MAD-S were at most 0.01 eV lower in DFT. The cell has r²SCAN+rVV10's own lattice constants. For this record DFT relaxed all but the 32 held atoms of the slab's 84 (Si₅₆H₂₄O₄), in a periodic cell of 10.87 by 10.87 Å at 90° (1.18 nm²) that is 30 Å high. Any DFT that went into making the slab beforehand, as for its lattice constants, was done in our DFT code, another plane-wave PAW code.", "dft": "Plane-wave PAW DFT in VASP 6.6.1, with a cutoff of 500 eV, a 2×2 mesh of k-points shifted from Γ by 0.5 and 0.5 of a step, Gaussian smearing of 0.01 eV and a dipole correction. Each gas is one molecule in a box, at the same cutoff. The PAW datasets are VASP's C_GW_new, H_GW, N_GW_new, O_GW_new, Si and Ta_sv_GW, whose projectors are applied in real space on slabs. Structures were converged on r²SCAN+rVV10's own forces, to 0.03 eV/Å unless a doubt says otherwise, by our optimiser, in which a learned potential only chooses the next point. Each energy is then a single point from a fresh start, with its total moment held at a whole number. Where a closed shell on a slab had orbitals that polarise easily, or a narrow gap, a start with opposed moments was tried too, and a triplet if that won, if the gap was narrow or, in r²SCAN+rVV10, if one atom had filled and empty levels close together. A molecule with a small gap was tried at other total moments. Other methods began from r²SCAN+rVV10's moments, and on a slab kept an open shell's total. The lowest state is given, and that search can miss a lower one. The values in HSE06-D3(BJ), rev-vdW-DF2 and RPBE are such single points on r²SCAN+rVV10's structures, and not those methods' own minima or saddles. RPBE has no dispersion term, so can put a state that dispersion binds, as it does a large adsorbed molecule, far too high. Short launches in RPBE start each run, seed its spins, and print the charges of r²SCAN+rVV10's orbitals, which they then hold still. Their energies and forces, of which VASP can warn, aren't used.", "search": "Paths were searched with the potential PET-MAD (PET-MAD-S 1.6, learned from r²SCAN without spin), with D3(BJ) added. From 4 choices of reacting atoms it relaxed 208 poses with the bonds half made, tried to climb from 32 of them to saddles, and drove the bonds from 20 other starts, and found 42 paths, repeats included. The choices were of these sorts: at an OH bonded to one Si, with that group's own hydrogen; at an OH bonded to one Si, with that group's own hydrogen, from a start that also touches an OH bonded to one Si. A second learned potential made 169 further searches for saddles and relaxed 200 poses of the adsorbed gas. 8 of the lowest paths were then tried in DFT. The record gives one that runs downhill from the gas if there is one, and otherwise the lowest, preferring those without side reactions. Each saddle has a negative curvature in DFT, and was followed down on both sides. A lower path, or another reaction altogether, may exist. Any barrier between the gas and the path's start wasn't searched for in DFT.", "clusters": "A value “on a cluster” is the slab's in HSE06-D3(BJ), plus the named method's less HSE06-D3(BJ)'s on C10H34N5OSiTa, which is cut from each structure around the reacting atoms, with H on its 3 cut bonds. A gas is its own cluster. Those runs are PySCF's, all-electron and scalar-relativistic (X2C), with density fitting and no counterpoise correction. The functionals are in x2c-TZVPPall with added diffuse functions, and the VV10 and rVV10 terms are evaluated on densities that were converged without them. Whatever the cluster leaves out, such as most of a molecule's binding by dispersion, stays the hybrid's. As a test of the cut, the change from r²SCAN+rVV10 to HSE06-D3(BJ) in the reaction energy differs by 0.13 eV between cluster and slab, or 10% of that value. In six other cases, ωB97M-V's values on a cluster lay a mean 0.07 eV (6%) from its values on the whole slab in our DFT code, mostly binding more, and 0.19 eV (25%) for one adsorption.", "zero_point_terms": "They are harmonic, from the vibrations of 17 atoms at and around the reacting bonds, with all the others held. Each is for r²SCAN+rVV10's own states, and needn't suit a method whose value is between others. None is given for a value whose free molecule isn't wholly among those atoms. DFT's are from central differences of 0.03 Å, which soften the turning of an X–H, so that a free H₂'s or HF's reads up to about 200i cm⁻¹. "}, "known_errors": ["This sort of step missed our check against measurements. Against 4 measured apparent activation energies, of silanes with silica's OH and of water with Al–CH₃, with zero-point terms added, r²SCAN+rVV10 was off by 0.27 eV on average (31% of their mean size), and too low in 2. On the same structures the error was 0.26 eV (30%) in HSE06-D3(BJ), 0.28 eV (33%) in rev-vdW-DF2, 0.48 eV (56%) in RPBE. Of 5 differences over 0.3 eV between those cases, r²SCAN+rVV10 had the right sign in 3, and was off by 0.45 eV (55%) on average. One reference was measured in supercritical CO₂, and one is our slope through two measured rates. No barrier of a metal precursor, or on a nitride, was checked. As a rough test of energies, one molecule's ligand exchanges in r²SCAN+rVV10 released this share of a whole cycle's measured heat, which includes the film's condensation: 72% for Al₂O₃. These checks, and any counts of repeated searches, are from calculations in our DFT code, another code. On our DFT code's structures for 81 cases, VASP's barriers and energies differed from that code's by a mean 0.016 eV in r²SCAN+rVV10 (1.4% of their mean size), by 0.009 eV or less in HSE06-D3(BJ) and RPBE (under 1%), and by 0.031 eV in rev-vdW-DF2 (3%). In the 38 quickest of 64 cases that were repeated whole, r²SCAN+rVV10's values differed by a median 0.013 eV (1%). But three of those searches ended with another path or site, and had values up to fourfold, or 1.5 eV, apart.", "In 97 random steps of this kind, searched with one potential, a second search with twice the tries found a path more than 0.1 eV lower, or one with no barrier, in 16, where barriers averaged 0.9 eV. Three slower ones hadn't ended, and neither search can find a mechanism that wasn't among its routes.", "In our DFT code, a finer k-mesh moved barriers and reaction energies by under 0.01 eV on average (under 1%), and by 0.17 eV at most.", "Energies are electronic ones, extrapolated to no smearing, with no zero-point, thermal or entropy terms and no spin–orbit coupling. They hold for this slab and coverage, and the slab's size wasn't varied for this case."], "reacting_bonds": {"site_and_mechanism": "at an OH bonded to one Si, with that group's own hydrogen", "bonds_to_form": ["H84–N87", "Ta85–O83"], "bonds_to_break": ["O83–H84"], "bonds_free_to_break_or_stay": ["Ta85–N87"]}, "outcome": "One saddle was found on the path. The path's largest rise is from the path's end to the products apart.", "values": [{"quantity": "barrier", "definition": "The energy of the saddle less that of the path's start.", "eV": {"r²SCAN+rVV10": 0.05, "HSE06-D3(BJ)": 0.05, "rev-vdW-DF2": 0.03, "RPBE": 0.13, "ωB97M-V on a cluster": 0.1}, "agreement": "The slab's 3 methods with dispersion span 0.02 eV.", "zero_point_term_to_add_eV": {"r²SCAN+rVV10": -0.04}}, {"quantity": "saddle's energy from the gas", "definition": "The energy of the saddle less that of the reactants apart. It's negative where the saddle lies below the gas's level.", "eV": {"r²SCAN+rVV10": -0.94, "HSE06-D3(BJ)": -0.87, "rev-vdW-DF2": -0.82, "RPBE": 1.49, "ωB97M-V on a cluster": -0.96}, "agreement": "The slab's 3 methods with dispersion agree on the sign, and span 0.12 eV, or 13% of r²SCAN+rVV10's value. RPBE, without dispersion, has the opposite sign to r²SCAN+rVV10."}, {"quantity": "reverse barrier", "definition": "The energy of the saddle less that of the path's end.", "eV": {"r²SCAN+rVV10": 1.45, "HSE06-D3(BJ)": 1.46, "rev-vdW-DF2": 1.37, "RPBE": 1.27, "ωB97M-V on a cluster": 1.55}, "agreement": "The slab's 3 methods with dispersion span 0.09 eV, or 6% of r²SCAN+rVV10's value.", "zero_point_term_to_add_eV": {"r²SCAN+rVV10": -0.15}}, {"quantity": "largest rise", "definition": "Each method's own largest rise from one state to a later one, between the reactants and the products, among the states that it calculated. In r²SCAN+rVV10 it's from the path's end to the products apart.", "eV": {"r²SCAN+rVV10": 1.04, "HSE06-D3(BJ)": 0.85, "rev-vdW-DF2": 0.93, "RPBE": 1.49, "ωB97M-V on a cluster": 1.02}, "agreement": "The slab's 3 methods with dispersion span 0.19 eV, or 18% of r²SCAN+rVV10's value.", "zero_point_term_to_add_eV": {"r²SCAN+rVV10": -0.1}}, {"quantity": "adsorption energy", "definition": "The energy of the path's start less that of the reactants apart. It's negative where the gas binds, before it reacts. Only places near the reacting sites were searched.", "eV": {"r²SCAN+rVV10": -0.99, "HSE06-D3(BJ)": -0.93, "rev-vdW-DF2": -0.85, "RPBE": 1.36, "ωB97M-V on a cluster": -1.05}, "agreement": "The slab's 3 methods with dispersion agree on the sign, and span 0.14 eV, or 14% of r²SCAN+rVV10's value. RPBE, without dispersion, has the opposite sign to r²SCAN+rVV10."}, {"quantity": "reaction energy", "definition": "The energy of the products apart less that of the reactants apart. It's negative where the step releases energy. The surface after was relaxed from this path's end, and may not be in its lowest form.", "eV": {"r²SCAN+rVV10": -1.35, "HSE06-D3(BJ)": -1.47, "rev-vdW-DF2": -1.27, "RPBE": -0.25, "ωB97M-V on a cluster": -1.48}, "agreement": "The slab's 3 methods with dispersion agree on the sign, and span 0.20 eV, or 15% of r²SCAN+rVV10's value. RPBE, without dispersion, has the same sign as r²SCAN+rVV10."}, {"quantity": "reaction energy to the lowest product found", "definition": "The same equation's energy, to the lowest product of a separate search over sites and conformers, which a learned potential proposed and DFT relaxed. No path to that product was calculated. This case's series take this value. Its route or site, before it relaxed: at an OH bonded to one Si, with that group's own hydrogen. In it O83 is bonded to Si56 and Ta85; Ta85 is bonded to N114, O83, N123, N87 and N105.", "eV": {"r²SCAN+rVV10": -1.67, "HSE06-D3(BJ)": -1.8, "rev-vdW-DF2": -1.59, "RPBE": -0.51}, "agreement": "The slab's 3 methods with dispersion agree on the sign, and span 0.21 eV, or 13% of r²SCAN+rVV10's value. RPBE, without dispersion, has the same sign as r²SCAN+rVV10."}, {"quantity": "reaction energy before anything leaves", "definition": "The energy of the path's end less that of the reactants apart.", "eV": {"r²SCAN+rVV10": -2.39, "HSE06-D3(BJ)": -2.33, "rev-vdW-DF2": -2.19, "RPBE": 0.22, "ωB97M-V on a cluster": -2.5}, "agreement": "The slab's 3 methods with dispersion agree on the sign, and span 0.20 eV, or 8% of r²SCAN+rVV10's value. RPBE, without dispersion, has the opposite sign to r²SCAN+rVV10."}, {"quantity": "desorption energy of what leaves", "definition": "The energy of the products apart less that of the path's end. It includes the surface's relaxation afterwards, and no barrier to it was searched for.", "eV": {"r²SCAN+rVV10": 1.04, "HSE06-D3(BJ)": 0.85, "rev-vdW-DF2": 0.93, "RPBE": -0.47, "ωB97M-V on a cluster": 1.02}, "agreement": "The slab's 3 methods with dispersion agree on the sign, and span 0.19 eV, or 18% of r²SCAN+rVV10's value. RPBE, without dispersion, has the opposite sign to r²SCAN+rVV10.", "zero_point_term_to_add_eV": {"r²SCAN+rVV10": -0.1}}], "rate_constants": {"about": "log₁₀ of rates in s⁻¹ over one saddle at one site, by harmonic transition-state theory. Each takes its method's energies, and r²SCAN+rVV10's quantum vibrations of the atoms that the zero-point terms cover, with those under 50 cm⁻¹ raised to that. The spread is that of the methods with dispersion. It isn't the whole error, since tunnelling, other paths, anharmonic motion and the other atoms' entropy are left out. None is given where a barrier is too low for the theory, or from a molecule that the method binds by under 3kT. They haven't been checked against measurements, and aren't rates of growth or etching.", "tables": [{"of": "From the path's start over the saddle. The molecule can desorb instead, so this doesn't rank gases by how readily they react. Another stretch of the step rises by more than this barrier, so the whole step can be slower.", "rates": [{"celsius": 100, "log10_per_second": {"r²SCAN+rVV10": null, "HSE06-D3(BJ)": null, "rev-vdW-DF2": null, "RPBE": null, "ωB97M-V on a cluster": 11.6}}, {"celsius": 200, "log10_per_second": {"r²SCAN+rVV10": null, "HSE06-D3(BJ)": null, "rev-vdW-DF2": null, "RPBE": null, "ωB97M-V on a cluster": 11.7}}, {"celsius": 300, "log10_per_second": {"r²SCAN+rVV10": null, "HSE06-D3(BJ)": null, "rev-vdW-DF2": null, "RPBE": null, "ωB97M-V on a cluster": 11.8}}, {"celsius": 400, "log10_per_second": {"r²SCAN+rVV10": null, "HSE06-D3(BJ)": null, "rev-vdW-DF2": null, "RPBE": null, "ωB97M-V on a cluster": 11.8}}]}, {"of": "Backwards from the path's end over the saddle. The molecule can desorb instead, so this doesn't rank gases by how readily they react.", "rates": [{"celsius": 100, "log10_per_second": {"r²SCAN+rVV10": -5.1, "HSE06-D3(BJ)": -5.2, "rev-vdW-DF2": -4.1, "RPBE": null, "ωB97M-V on a cluster": -6.4}, "spread_in_decades": 2.3}, {"celsius": 200, "log10_per_second": {"r²SCAN+rVV10": -1.3, "HSE06-D3(BJ)": -1.4, "rev-vdW-DF2": -0.5, "RPBE": null, "ωB97M-V on a cluster": -2.4}, "spread_in_decades": 1.9}, {"celsius": 300, "log10_per_second": {"r²SCAN+rVV10": 1.1, "HSE06-D3(BJ)": 1.1, "rev-vdW-DF2": 1.8, "RPBE": null, "ωB97M-V on a cluster": 0.3}, "spread_in_decades": 1.5}, {"celsius": 400, "log10_per_second": {"r²SCAN+rVV10": 2.9, "HSE06-D3(BJ)": 2.8, "rev-vdW-DF2": 3.4, "RPBE": null, "ωB97M-V on a cluster": 2.1}, "spread_in_decades": 1.3}]}]}, "notes": ["HSE06-D3(BJ)'s exact exchange is on VASP's coarser grid (PRECFOCK = Fast). "], "states": {"about": "All of these are r²SCAN+rVV10's, unless a key names another method. An atom's number is its place in the cell, and a bonded neighbour is any atom within about 1.3 times the sum of the covalent radii, which at a saddle can be a mere contact. Energies count from the surface before the step, with any arriving gas far away. An imaginary wavenumber is from DFT's curvature along a direction that the optimiser's model gave, so its size is roughly a lower limit. Stiff vibrations are the harmonic ones above 1300 cm⁻¹, of the atoms around the reacting bonds alone. A slab's gap and edges are those of the whole thin slab at its k-points, surface states and underside included, so they aren't the material's own. Those points omit Γ, so they can overstate even the slab's gap, and serve only to compare states. Where a molecule has no bound empty level, its LUMO is a state of its box. The dipole is the whole cell's, and is positive where its positive end is on top. Bader's charges are left out where their basins were doubtful, and on a slab with covalent bonds between like atoms, where their signs can mislead. Hirshfeld's are on another scale, and are usually several times smaller. ", "in_order": [{"state": "the surface before the step", "is": "a minimum", "lengths_Å": {"O83–H84": 0.96}, "stiff_vibrations_per_cm": [3787], "bonded_neighbours_Å": {"O83": "H84 0.96, Si56 1.67", "H84": "O83 0.96"}, "hirshfeld_charges_e": {"O83": -0.3, "H84": 0.17}, "gap_eV": {"r²SCAN+rVV10": 1.55, "HSE06-D3(BJ)": 1.99}, "band_edges_from_the_vacuum_eV": {"r²SCAN+rVV10": {"highest_filled": -4.93, "lowest_empty": -3.39}, "HSE06-D3(BJ)": {"highest_filled": -5.25, "lowest_empty": -3.26}}, "dipole_e_Å": 0.22}, {"state": "the arriving gas", "is": "a molecule of TaC₁₀H₃₀N₅", "lengths_Å": {"Ta85–N87": 2.03}, "bonded_neighbours_Å": {"Ta85": "N114 1.99, N87 2.03, N123 2.03, N96 2.04, N105 2.04", "N87": "C88 1.44, C86 1.45, Ta85 2.03"}, "hirshfeld_charges_e": {"N87": -0.23}, "homo_lumo_gap_eV": {"r²SCAN+rVV10": 3.61, "HSE06-D3(BJ)": 4.43}}, {"state": "the path's start", "is": "a minimum", "energy_eV": -0.99, "lengths_Å": {"H84–N87": 2.2, "Ta85–O83": 2.56, "O83–H84": 0.98, "Ta85–N87": 2.06}, "bonded_neighbours_Å": {"O83": "H84 0.98, Si56 1.70, Ta85 2.56", "H84": "O83 0.98", "Ta85": "N114 1.98, N105 2.04, N96 2.05, N87 2.06, N123 2.14, O83 2.56", "N87": "C86 1.45, C88 1.45, Ta85 2.06"}, "hirshfeld_charges_e": {"O83": -0.25, "H84": 0.13, "N87": -0.23}, "gap_eV": {"r²SCAN+rVV10": 1.35, "HSE06-D3(BJ)": 1.99}, "dipole_e_Å": 0.44}, {"state": "the saddle", "is": "a saddle", "energy_eV": -0.94, "lengths_Å": {"H84–N87": 1.54, "Ta85–O83": 2.42, "O83–H84": 1.07, "Ta85–N87": 2.15}, "angles_deg": {"O83–H84–N87": 142, "Ta85–N87–H84": 76, "H84–O83–Ta85": 72, "N87–Ta85–O83": 65}, "bonded_neighbours_Å": {"O83": "H84 1.07, Si56 1.67, Ta85 2.42", "H84": "O83 1.07", "Ta85": "N114 1.98, N105 2.04, N96 2.05, N123 2.10, N87 2.15, O83 2.42", "N87": "C86 1.46, C88 1.46, Ta85 2.15"}, "hirshfeld_charges_e": {"O83": -0.28, "H84": 0.09, "N87": -0.2}, "gap_eV": {"r²SCAN+rVV10": 1.55, "HSE06-D3(BJ)": 1.99}, "dipole_e_Å": 0.63}, {"state": "the path's end", "is": "a minimum", "energy_eV": -2.39, "lengths_Å": {"H84–N87": 1.02, "Ta85–O83": 2.0, "O83–H84": 2.58, "Ta85–N87": 2.41}, "bonded_neighbours_Å": {"O83": "Si56 1.63, Ta85 2.00", "H84": "N87 1.02", "Ta85": "O83 2.00, N105 2.05, N114 2.05, N96 2.05, N123 2.07, N87 2.41", "N87": "H84 1.02, C86 1.47, C88 1.47, Ta85 2.41"}, "hirshfeld_charges_e": {"O83": -0.36, "H84": 0.09, "N87": -0.12}, "gap_eV": {"r²SCAN+rVV10": 1.52, "HSE06-D3(BJ)": 1.98}, "dipole_e_Å": 0.6}, {"state": "the surface after the step", "is": "a minimum", "lengths_Å": {"Ta85–O83": 1.96}, "bonded_neighbours_Å": {"O83": "Si56 1.63, Ta85 1.96", "Ta85": "O83 1.96, N123 2.00, N114 2.02, N105 2.03, N96 2.03"}, "hirshfeld_charges_e": {"O83": -0.37}, "gap_eV": {"r²SCAN+rVV10": 1.55, "HSE06-D3(BJ)": 1.99}, "band_edges_from_the_vacuum_eV": {"r²SCAN+rVV10": {"highest_filled": -4.4, "lowest_empty": -2.85}, "HSE06-D3(BJ)": {"highest_filled": -4.69, "lowest_empty": -2.7}}, "dipole_e_Å": 0.57}, {"state": "the leaving gas", "is": "a molecule of C₂H₇N", "lengths_Å": {"H84–N87": 1.01}, "bonded_neighbours_Å": {"H84": "N87 1.01", "N87": "H84 1.01, C88 1.45, C86 1.45"}, "hirshfeld_charges_e": {"H84": 0.1, "N87": -0.17}, "homo_lumo_gap_eV": {"r²SCAN+rVV10": 5.13, "HSE06-D3(BJ)": 5.61}}]}, "structures": {"about": "Positions in Å of the reacting groups and the atoms that hold them, with the vacuum along +z. The slab is periodic in its plane, so two bonded atoms may be printed a cell apart. The minima and saddles are r²SCAN+rVV10's.", "the path's start": "Si56 11.43 2.19 14.99; O83 11.13 2.68 16.59; H84 11.80 3.30 16.93; Ta85 10.40 2.52 19.03; C86 12.81 4.30 19.83; N87 12.36 3.16 19.05; C88 13.51 2.48 18.49; H89 13.44 4.98 19.23; H90 11.97 4.88 20.22; H91 13.42 3.97 20.68; H92 13.21 1.58 17.95; H93 14.23 2.19 19.28; H94 14.07 3.13 17.80; C95 8.58 4.97 19.26; N96 9.87 4.47 18.78; C97 10.54 5.53 18.06; H98 8.72 5.80 19.97; H99 8.01 4.18 19.76; H100 7.97 5.36 18.44; H101 11.54 5.24 17.75; H102 10.62 6.45 18.67; H103 9.97 5.81 17.15; C104 10.92 -0.45 18.07; N105 11.09 0.59 19.05; C106 12.01 0.16 20.08; H107 10.30 -1.28 18.45; H108 11.89 -0.89 17.79; H109 10.45 -0.07 17.17; H110 11.63 -0.73 20.61; H111 12.19 0.94 20.81; H112 12.98 -0.13 19.65; C113 9.85 3.63 21.84; N114 9.86 2.49 20.94; C115 9.49 1.30 21.69; H116 10.13 4.55 21.32; H117 10.56 3.48 22.66; H118 8.86 3.77 22.29; H119 8.46 1.39 22.08; H120 9.54 0.41 21.06; H121 10.15 1.15 22.55; C122 7.60 1.34 18.87; N123 8.66 1.85 17.99; C124 8.06 2.71 16.97; H125 7.98 0.54 19.51; H126 7.17 2.12 19.52; H127 6.77 0.92 18.28; H128 7.45 2.12 16.27; H129 7.39 3.47 17.40; H130 8.83 3.23 16.40", "the saddle": "Si56 11.44 2.18 15.06; O83 11.17 2.58 16.65; H84 11.92 3.04 17.26; Ta85 10.41 2.49 18.95; C86 12.98 4.24 19.45; N87 12.46 3.10 18.70; C88 13.56 2.15 18.53; H89 13.83 4.69 18.92; H90 12.22 5.00 19.60; H91 13.34 3.92 20.44; H92 13.22 1.26 17.98; H93 13.97 1.82 19.49; H94 14.38 2.61 17.96; C95 8.76 5.03 19.23; N96 9.98 4.47 18.66; C97 10.61 5.47 17.83; H98 8.99 5.87 19.91; H99 8.20 4.28 19.80; H100 8.10 5.42 18.45; H101 11.56 5.14 17.42; H102 10.79 6.40 18.39; H103 9.95 5.75 16.99; C104 10.89 -0.47 18.10; N105 11.01 0.55 19.12; C106 11.83 0.04 20.21; H107 10.25 -1.31 18.42; H108 11.88 -0.90 17.85; H109 10.47 -0.06 17.18; H110 11.35 -0.83 20.68; H111 12.00 0.80 20.97; H112 12.81 -0.30 19.84; C113 10.21 3.77 21.72; N114 10.01 2.59 20.89; C115 9.49 1.51 21.71; H116 10.60 4.60 21.14; H117 10.92 3.54 22.53; H118 9.27 4.08 22.20; H119 8.50 1.77 22.10; H120 9.41 0.58 21.14; H121 10.15 1.32 22.57; C122 7.58 1.40 18.87; N123 8.65 1.89 17.98; C124 8.07 2.74 16.95; H125 7.96 0.62 19.53; H126 7.14 2.20 19.49; H127 6.77 0.96 18.27; H128 7.44 2.15 16.26; H129 7.43 3.52 17.36; H130 8.86 3.22 16.37", "the path's end": "Si56 11.41 2.19 15.08; O83 11.09 2.55 16.63; H84 12.76 4.13 17.79; Ta85 10.58 2.58 18.57; C86 13.16 4.38 19.74; N87 12.79 3.52 18.61; C88 13.89 2.58 18.33; H89 14.16 4.82 19.58; H90 12.44 5.18 19.84; H91 13.18 3.79 20.66; H92 13.62 1.93 17.50; H93 14.07 1.96 19.21; H94 14.81 3.12 18.09; C95 8.92 5.15 19.15; N96 10.04 4.55 18.44; C97 10.67 5.56 17.60; H98 9.24 5.99 19.79; H99 8.42 4.41 19.78; H100 8.19 5.56 18.44; H101 11.30 5.10 16.83; H102 11.29 6.27 18.17; H103 9.91 6.15 17.08; C104 11.10 -0.37 18.00; N105 11.37 0.72 18.92; C106 12.24 0.26 19.97; H107 10.40 -1.10 18.43; H108 12.03 -0.91 17.74; H109 10.67 -0.01 17.07; H110 11.80 -0.59 20.52; H111 12.46 1.05 20.69; H112 13.20 -0.11 19.55; C113 10.43 3.88 21.45; N114 10.32 2.70 20.60; C115 9.98 1.59 21.47; H116 10.67 4.77 20.88; H117 11.20 3.74 22.22; H118 9.48 4.06 21.99; H119 9.00 1.77 21.95; H120 9.92 0.65 20.92; H121 10.71 1.46 22.28; C122 7.75 1.39 19.02; N123 8.70 1.90 18.03; C124 7.99 2.69 17.03; H125 8.22 0.64 19.65; H126 7.36 2.19 19.67; H127 6.89 0.92 18.52; H128 7.27 2.06 16.48; H129 7.42 3.51 17.48; H130 8.69 3.12 16.31"}, "run_times": ["search for the step's paths with the learned potential PET-MAD and D3(BJ) (130 atoms): 8,298 s on 16 vCPUs (AMD EPYC).", "first guesses at the step's saddles with the learned potential PET-MAD and D3(BJ) (130 atoms): 827 s on 16 vCPUs (AMD EPYC).", "searches for saddles and their ends with a learned potential, and not DFT, 3 runs (130 atoms): 19 to 121 s each on one shared H100.", "relaxations with a learned potential, and not DFT, 2 runs (120 to 130 atoms): 19 to 64 s each on one shared H100.", "checks of the proposed structures with the learned potential PET-MAD and D3(BJ), 2 runs (130 atoms): 71 to 486 s each on 8 vCPUs (AMD EPYC).", "search for the lowest product with the learned potential PET-MAD and D3(BJ) (130 atoms): 641 s on 16 vCPUs (AMD EPYC).", "single points of a molecule or a capped cluster in HSE06-D3(BJ), ωB97M-V, r²SCAN+rVV10, in a triple-zeta basis, in PySCF, 2 runs (6 to 10 atoms): 25 to 36 s each on 8 vCPUs (AMD EPYC, Intel Xeon).", "single points of a molecule or a capped cluster in HSE06-D3(BJ), ωB97M-V, r²SCAN+rVV10, in a triple-zeta basis, in PySCF, 2 runs (42 to 46 atoms): 655 to 842 s each on 16 vCPUs (AMD EPYC).", "single points of a molecule or a capped cluster in HSE06-D3(BJ), ωB97M-V, r²SCAN+rVV10, in a triple-zeta basis, in PySCF, 3 runs (52 atoms): 511 to 712 s each on 32 vCPUs (AMD EPYC)."]}